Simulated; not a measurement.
{"formula": "Cs3PaU2As6", "space_group": "C2/m", "property": "magnetic ordering temperature, exchange couplings and magnons", "method": {"name": "r²SCAN linear response, with a classical Monte Carlo", "program": "The DFT code and UppASD 6.0.2", "known_error": "Our tests had too few crystals with such spins to give its error."}, "notes": ["The spins are turned slightly, with all the electrons free to relax, and the energy is mapped on E = −Σ J e·e over pairs of unit vectors, so a positive J favours parallel spins.", "The response is on a k-mesh of 84 points, with 132 empty bands and a smearing of 0.05 eV.", "The Curie–Weiss temperature is much rougher than an ordering temperature, and can have the wrong sign where couplings compete.", "With the same couplings, quantum spins S would have mean-field and Curie–Weiss temperatures (S + 1)/S times as large as these classical ones.", "The remaining notes are on the crystal's structure and ground state.", "Few compounds of Pa have been made, so a missing competing phase is likelier than usual.", "A partly filled 5f shell has several states in r²SCAN, and a calculation can end in one that is up to 0.1 eV per atom above the lowest, with another gap and another ranking of the magnetic orders.", "The ground state's moments on uranium are the spins alone, without the orbital moments that spin–orbit coupling brings. The real moments on uranium, and their order, may be quite different, or they may vanish.", "With spin–orbit coupling a gap in r²SCAN+rVV10 is usually too narrow, so it needn't be nearer the real one than the gap without.", "r²SCAN+rVV10 can choose the wrong magnetic order, or give one to a crystal that really has none."], "caution": "Some of these results are doubtful; see the notes after them.", "structure": {"cell": {"a": 7.39, "b": 12.8, "c": 8.644, "beta": 106.56}, "sites": [["Cs", "2a", 0, 0, 0], ["Cs", "4g", 0, 0.3338, 0], ["Pa", "2d", 0, 0.5, 0.5], ["U", "4h", 0, 0.1667, 0.5], ["As", "4i", 0.222, 0, 0.6705], ["As", "8j", 0.2243, 0.3326, 0.6707]], "relaxed_in": "r²SCAN+rVV10", "starting_structure": "a calculated one from the Alexandria database"}, "values": {"neel_temperature_K": null}, "ground_state": {"method": "r²SCAN+rVV10", "program": "dft", "energy_above_hull_meV_per_atom": 42, "magnetic_order": "antiferromagnetic"}, "notes_on_the_results": {"notes": ["Because of the f moments of U, none of the figures below is given as a value.", "In this calculation it is an insulator. Its spins are U 1.16 μB, with what they induce around them. Spin–orbit coupling is left out, and the functional describes the f moments of U badly, so what follows may be far from the truth.", "The chief couplings in meV, each with the first atom's number of such neighbours and how their spins lie: U–U −12.9 (3 at 4.27 Å, opposed), +0.16 (6 at 7.39 Å, parallel), −2.3 (3 at 8.53 Å, opposed), −0.03 (8 at 10.54 Å, half opposed).", "All of one atom's couplings add up to: U +45.7 meV. In such a sum each counts as positive where it favours this order. The model fades them out between 7 and 14 Å, and each sum is of the faded ones, though the chief couplings are given whole. In the model, parallel spins lie 45 meV per spin above this order, with the structure held.", "In the model this order is stable against every small turn, so no spiral, canting or other order lies lower.", "In a classical Monte Carlo (UppASD) it orders at 80 K, against 177 K in mean field. In one direction its order has next to no stiffness, since its layers or chains are hardly coupled or since couplings cancel, and a lone layer or chain of such spins never quite orders. So the Monte Carlo's figure is only an estimate: the temperature at which the order spreads across the finite sample that was simulated, or across one of its layers. Whether and where the real crystal orders would depend on its anisotropy and on quantum fluctuations, which are left out. The Curie–Weiss temperature is −170 K for these classical spins.", "Magnons, by UppASD's linear spin-wave theory without anisotropy: their band is 80 meV wide, and long waves travel at 43 km/s in the fastest direction and 1.9 in the slowest.", "The remaining notes are on the crystal's structure and ground state.", "At its size, the gap in r²SCAN+rVV10 is typically 20 to 40% too narrow, by our tests, and can be under half the real one."]}, "run_times": {"this_property": ["r²SCAN single point (12 atoms, 45 k-points, spin-polarised, light settings): 39 s on 4 vCPUs (Intel Xeon).", "r²SCAN single point with exchange couplings (12 atoms, 84 k-points, spin-polarised): 8.6 min on 32 vCPUs (Intel Xeon).", "UppASD, classical Heisenberg Monte Carlo temperature scan with the model's ground state and spin waves (2 spins and 60 couplings per cell, supercells of some thousands of spins): 47 s on 16 vCPUs (AMD EPYC).", "Together these used 4.8 vCPU-hours."]}}